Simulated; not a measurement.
{"property": "energy of a planar fault in a random alloy", "host": "Ag", "host_structure": "fcc", "alloy": "Ag(1−x)Mg(x) at x = 0.083", "fault": "intrinsic stacking fault on (1 1 1)", "series": ["The intrinsic stacking fault on (1 1 1) in fcc Ag(1−x)Mg(x)", "The intrinsic stacking fault on (1 1 1) in fcc Ag with a guest on a twelfth of the sites of Ag"], "definition": "The energy is the excess over the same cell before it slips, for each unit of area. It's the mean over six planes, each slipped in turn, with no atoms changing places, and so with no segregation. The alloy is taken as random, in the host's structure, and needn't be stable so.", "method": "r²SCAN, with plane waves and PAW, in a leaning periodic cell of 72 atoms with no vacuum, and one fault in its 14 Å. The cell is a special quasirandom one of our own making, with as many guests in each plane, annealed so that their pairs, and the changes in those on slipping, are near a random alloy's. Its volume and atoms were relaxed. After each slip the atoms and the cell's height relaxed again. The plane waves faded out smoothly about a cutoff of 420 eV, with Gaussian smearing of 0.2 eV, and energies are taken to zero width. It was relaxed on 3×3×2 k-points, and its energy is on 6×6×4. The DFT code's search for lower electronic states ran on each final structure, on the coarser mesh, and included magnetic ones. PBEsol and RPBE repeated every slip as single points on r²SCAN's structures, at 330 and 330 eV. The structures were scaled by 0.988 for PBEsol and 1.026 for RPBE, which brings the pure host to that functional's own volume. There is no spin–orbit coupling, and no vibration or temperature. r²SCAN took 3 such cells, from different seeds, and the energy is their mean. The other methods took the first alone, and add r²SCAN's change from that to the mean. The details below are the first's.", "known_errors": "The changes from the pure host missed their check against six measured alloys, of Cu, Ag, Ni and Ge. All fell, as measured, but five fell too far, and the median error was 91% (19 mJ/m²). In Cu that can take the energy below zero, where the measured ones stay positive. The one semiconductor was GeSi, whose measured change is within its own error. Real alloys needn't be random. Denser k-meshes moved three metallic alloys' energies by about 2 mJ/m² or less, which is up to a third of a small one. Six pure metals in this short cell were within 3 mJ/m² of their own records, which is 16% for Ag. Dilute cells from different seeds can be alike, and then understate the error. ", "fault_energy_mJ_per_m2": {"r2SCAN": 12.8, "PBEsol": 17.0, "RPBE": 8.2}, "by_cell_r2SCAN_mJ_per_m2": [12.8, 12.8, 12.8], "by_slip_mJ_per_m2": {"r2SCAN": [18.2, -11.4, 11.9, 38.2, 6.2, 13.6], "PBEsol": [20.9, -15.7, 16.3, 50.8, 12.4, 17.1], "RPBE": [11.5, -17.5, 7.4, 34.6, 4.4, 8.8]}, "standard_deviation_of_single_slips_r2SCAN_mJ_per_m2": 16.2, "at_the_fault_r2SCAN": {"on_the_coarser_mesh_mJ_per_m2": 3.8, "bonds_across_a_plane": {"Ag–Ag": {"count": 30.3, "mean_ang": 2.905}, "Ag–Mg": {"count": 5.3, "mean_ang": 2.892}, "Mg–Mg": {"count": 0.3, "mean_ang": 3.023}}}, "before_the_slip_r2SCAN": {"a_ang": 4.11, "a_over_the_host's": 1.0012, "bonds_in_the_cell": {"Ag–Ag": {"count": 362.0, "mean_ang": 2.907}, "Ag–Mg": {"count": 68.0, "mean_ang": 2.901}, "Mg–Mg": {"count": 2.0, "mean_ang": 3.021}}, "mean_bader_charges_e": {"Ag": -0.14, "Mg": 1.56}, "cell_ang": [[8.719, -5.034, 0.0], [0.0, 10.068, 0.0], [0.0, 0.0, 14.238]], "atoms_ang": ["Ag 1.456 0.865 1.182", "Ag 2.906 3.370 1.190", "Ag 4.360 0.850 1.189", "Ag 5.820 3.367 1.186", "Ag 7.279 0.871 1.192", "Mg 0.008 8.459 1.096", "Ag 1.447 5.897 1.192", "Ag 2.905 -1.669 1.188", "Ag 4.360 5.879 1.188", "Ag 5.811 -1.658 1.191", "Ag 7.263 -4.168 1.180", "Ag -0.003 3.381 1.196", "Ag 2.910 1.678 3.560", "Ag 4.360 4.193 3.556", "Ag 5.824 1.678 3.560", "Ag 7.276 4.187 3.540", "Mg 0.006 6.712 3.560", "Ag 1.446 -0.844 3.543", "Ag 2.903 6.712 3.560", "Ag 4.360 -0.837 3.563", "Ag 5.808 -3.356 3.560", "Ag 7.276 -0.831 3.579", "Ag -0.003 1.678 3.560", "Ag 1.446 4.200 3.576", "Ag -0.003 -0.025 5.923", "Ag 1.456 2.491 5.937", "Ag 2.906 -0.014 5.929", "Ag 4.360 2.506 5.930", "Ag 5.820 -0.011 5.933", "Ag 7.279 2.485 5.927", "Mg 0.008 4.964 6.023", "Ag 1.447 7.527 5.927", "Ag 2.905 5.025 5.931", "Ag 4.360 -2.523 5.931", "Ag 5.811 5.014 5.928", "Ag 7.263 -2.544 5.939", "Ag 1.451 0.826 8.301", "Mg 2.898 3.358 8.296", "Ag 4.347 0.835 8.302", "Ag 5.804 3.346 8.303", "Ag 7.257 0.834 8.322", "Ag -0.003 8.372 8.299", "Ag 1.460 5.872 8.320", "Ag 2.910 -1.685 8.301", "Ag 4.367 5.868 8.303", "Ag 5.816 -1.683 8.305", "Ag 7.269 -4.211 8.303", "Ag 0.002 3.341 8.330", "Ag 2.898 1.678 10.679", "Ag 4.356 4.197 10.677", "Ag 5.797 1.678 10.679", "Ag 7.264 4.189 10.665", "Mg -0.007 6.712 10.679", "Ag 1.452 -0.848 10.665", "Ag 2.914 6.712 10.679", "Ag 4.356 -0.841 10.680", "Ag 5.824 -3.356 10.679", "Ag 7.264 -0.833 10.692", "Ag 0.005 1.678 10.679", "Ag 1.452 4.204 10.692", "Ag 0.002 0.015 13.027", "Ag 1.451 2.530 13.056", "Mg 2.898 -0.002 13.061", "Ag 4.347 2.521 13.055", "Ag 5.804 0.010 13.054", "Ag 7.257 2.522 13.035", "Ag -0.003 5.052 13.058", "Ag 1.460 7.552 13.037", "Ag 2.910 5.041 13.056", "Ag 4.367 -2.512 13.055", "Ag 5.816 5.038 13.052", "Ag 7.269 -2.501 13.054"]}, "run_times": ["r²SCAN relaxation of the perfect crystal, in the DFT code (1 atoms): 11 s on 8 vCPUs (AMD EPYC).", "r²SCAN relaxation and single point of the perfect alloy, in the DFT code, 3 runs (72 atoms): 1,112 to 1,506 s each on 16 vCPUs (AMD EPYC 9755, Intel Xeon).", "r²SCAN relaxation and single point of the alloy, slipped on one plane, in the DFT code, 18 runs (72 atoms): 531 to 1,424 s each on 16 vCPUs (AMD EPYC, AMD EPYC 9755, Intel Xeon).", "PBEsol search for the perfect crystal's volume, in the DFT code (1 atoms): 5 s on 8 vCPUs (AMD EPYC).", "PBEsol single points on r²SCAN's structures, in the DFT code, 7 runs (72 atoms): 134 to 727 s each on 16 vCPUs (AMD EPYC, AMD EPYC 9755, Intel Xeon).", "RPBE search for the perfect crystal's volume, in the DFT code (1 atoms): 6 s on 8 vCPUs (AMD EPYC).", "RPBE single points on r²SCAN's structures, in the DFT code, 7 runs (72 atoms): 218 to 751 s each on 16 vCPUs (AMD EPYC, Intel Xeon, Intel Xeon 6975P-C)."]}